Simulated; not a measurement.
{"formula": "Au8In3Ge2", "space_group": "C2/m", "property": "Mössbauer parameters", "of": {"nucleus": "197Au"}, "method": {"name": "r²SCAN", "program": "dft", "known_error": "Those of linear gold(I) were 11 to 38% too small, and those of square-planar gold(III) up to 1.9 mm/s off, most of all where the measured one is near zero."}, "notes": ["Spin–orbit coupling is left out, which can move the gradients at and beside Au and In. In our tests it moved some heavy elements' by next to nothing, and Bi's in Bi₂Se₃ by over half.", "The line was fitted to shifts from −1.47 to +2.45 mm/s, so one outside that range may be further off."], "caution": "The crystal's structure or ground state is in some doubt; see the notes after the results.", "structure": {"cell": {"a": 9.871, "b": 9.211, "c": 5.978, "beta": 100.49}, "sites": [["Au", "4i", 0.137, 0, 0.6077], ["Au", "4i", 0.417, 0, 0.749], ["Au", "8j", 0.2007, 0.2259, 0.2165], ["In", "2a", 0, 0, 0], ["In", "4h", 0, 0.2675, 0.5], ["Ge", "4i", 0.3206, 0, 0.1271]], "relaxed_in": "r²SCAN", "starting_structure": "a calculated one from the Alexandria database"}, "values": {"sites": {"Au1": {"isomer_shift_mm_per_s": null, "quadrupole_splitting_mm_per_s": -2.29, "Vzz_1e21_V_per_m2": -20.4, "asymmetry": 0.6, "Vzz_axis": "towards a neighbouring Au"}, "Au2": {"isomer_shift_mm_per_s": null, "quadrupole_splitting_mm_per_s": 1.99, "Vzz_1e21_V_per_m2": 18.7, "asymmetry": 0.13, "Vzz_axis": "at 72° to its shortest bond (to Ge)"}, "Au3": {"isomer_shift_mm_per_s": null, "quadrupole_splitting_mm_per_s": -2.57, "Vzz_1e21_V_per_m2": -23.3, "asymmetry": 0.51, "Vzz_axis": "towards a neighbouring Ge"}}}, "ground_state": {"method": "r²SCAN", "program": "dft", "energy_above_hull_meV_per_atom": 86, "magnetic_order": "none"}, "notes_on_the_results": {"notes": ["The parameters are for atoms at rest. Velocities are for the γ ray of 77.3 keV. The splitting has the sign of eQVzz, for the ground level's tabulated quadrupole moment Q of +547 mb (Stone, IAEA, INDC(NDS)-0833, 2021). A site's number counts its element's sites in the structure's order.", "At Au1 the isomer shift comes out as +2.06 mm/s.", "At Au2 the isomer shift comes out as +3.14 mm/s.", "At Au3 the isomer shift comes out as +2.78 mm/s.", "By Löwdin's projections in the DFT code, Au1's d orbitals hold 9.70 electrons, and dxy + dx²−y² − (dxz + dyz)/2 − dz² is +0.04, with z along the axis of Vzz; Au2's d orbitals hold 9.61 electrons, and dxy + dx²−y² − (dxz + dyz)/2 − dz² is −0.03, with z along the axis of Vzz; Au3's d orbitals hold 9.68 electrons, and dxy + dx²−y² − (dxz + dyz)/2 − dz² is +0.09, with z along the axis of Vzz. These counts move charge from anions to cations, so they compare only between sites with like neighbours, and to about 0.03 electron. A positive imbalance makes Vzz more positive, but uneven p orbitals, which aren't counted, often outweigh it.", "The isomer shift is against a source in Pt, from the density at the nucleus by a straight line that is fitted to the measured shifts of 12 sites. It misses those by nearly a fifth of their range, so the shift isn't given as a value.", "The remaining notes are on the crystal's structure and ground state.", "Started from a learned potential's guess instead, DFT relaxes the crystal into another form, with space group C2/m and 20.41 Å³ per atom, which is 8 meV per atom lower, and which the energy above the hull doesn't count."]}, "run_times": {"this_property": ["r²SCAN single point with electric field gradients (13 atoms, 800 k-points): 41 s on 16 vCPUs (Intel Xeon).", "r²SCAN single point with electric field gradients on a coarser k-mesh as a check (13 atoms, 336 k-points): 93 s on 4 vCPUs (Intel Xeon).", "r²SCAN single point (13 atoms, 336 k-points): 57 s on 16 vCPUs (Intel Xeon).", "Together these used 32 vCPU-minutes."]}}